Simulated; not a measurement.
{"formula": "LiLa2Rh4P3", "space_group": "P-4m2", "property": "Bader charges", "method": {"name": "r²SCAN, with Bader's analysis of the density", "program": "our DFT code", "known_error": "In our tests on over 100 crystals, our DFT code's and VASP's mean charges of an element differed by 0.01 e in the median, and by about 0.3 e at most, in perchlorates, where our DFT code's match a calculation with all the electrons."}, "notes": ["Sites are numbered by element in the order of the structure's list, and are given only where an element's atoms differ by 0.05 e or more.", "A Bader charge is not an oxidation state: in a salt it's usually smaller, and in an alloy it also counts how the atoms share the space.", "Our own script averages the atoms' charges, and gives any maximum of the density on a bond between two like atoms of a non-metal or metalloid to those atoms.", "Electrons between the atoms, as in an electride, count as an atom's unless the density has a maximum there."], "values": {"mean_charges_e": {"Li": 0.84, "La": 1.56, "Rh": -0.55, "P": -0.58}, "charges_of_unlike_sites_e": {"Rh1": -0.26, "Rh2": -0.29, "Rh3": -0.83, "P1": -0.83, "P2": -0.46}, "mean_basin_volumes_Å3": {"Li": 3.0, "La": 19.7, "Rh": 18.7, "P": 16.7}}, "structure": {"cell": {"a": 4.081, "c": 10.038}, "sites": [["Li", "1a", 0, 0, 0], ["La", "2g", 0, 0.5, 0.2423], ["Rh", "1c", 0.5, 0.5, 0.5], ["Rh", "1d", 0, 0, 0.5], ["Rh", "2g", 0, 0.5, 0.8664], ["P", "1b", 0.5, 0.5, 0], ["P", "2g", 0, 0.5, 0.6332]], "relaxed_in": "r²SCAN", "starting_structure": "a calculated one from the Alexandria database"}, "ground_state": {"method": "r²SCAN", "program": "our DFT code", "energy_above_hull_meV_per_atom": 6, "magnetic_order": "none"}, "run_times": {"this_property": ["Our DFT code, r²SCAN single point with Bader charges (10 atoms, 576 k-points): 30 s on 4 vCPUs (AMD EPYC)."]}}